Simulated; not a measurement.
{"formula": "BaCu4S3", "space_group": "Cmcm", "property": "point defect", "of": {"defect": "K on Ba's site"}, "method": {"name": "r²SCAN supercell at one k-point, searched from several starting structures in PBEsol, corrected for its size, and set against HSE06's band edges", "program": "VASP 6.6.1, with our DFT code for the band edges and the permittivity, and pydefect 0.10.1 for the correction", "known_error": "Twenty-four acceptors' levels were 0.26 eV from measured ones on average, and mostly too deep; formation energies were 0.5 eV off for Schottky and Frenkel pairs, nearly all in halides, and a like calculation of neutral oxygen vacancies was 0.8 eV off."}, "notes": ["Charges from +1 to −1 were calculated, in a supercell of 80 atoms whose images lie 10.1 Å apart. There, at one mean-value k-point, away from Γ, VASP relaxed eight defect structures with PBEsol, and then, with r²SCAN, the best at each charge that the defect held. A relaxation stops, often at its first step in the second functional, once it is predicted to gain under 4 meV more in the first or 8 meV in the second, and that gain is counted. One that runs out of steps may have up to 50 meV left. The size correction (after Kumagai and Oba) uses a static permittivity of 14 to 29 by axis, from our DFT code's perturbation theory with r²SCAN. That functional gives this crystal a direct gap of only 0.46 eV, so the permittivity is a rough one, from a coarse k-mesh that avoids the points of high symmetry.", "Only the nearest neighbours are listed, so longer bonds may be left out.", "The remaining notes are on the crystal's structure and ground state.", "r²SCAN puts Cu's and Ag's filled d levels too high, so such a compound's gap is typically 0.6 to 1.1 eV too narrow, and can close."], "caution": "Some of these results are doubtful; see the notes after them.", "structure": {"cell": {"a": 3.93, "b": 14.476, "c": 10.099}, "sites": [["Ba", "4c", 0, 0.2544, 0.25], ["Cu", "8f", 0, 0.092, 0.5218], ["Cu", "8f", 0, 0.5026, 0.1267], ["S", "4c", 0, 0.9422, 0.25], ["S", "8f", 0, 0.3504, 0.5513]], "relaxed_in": "r²SCAN", "starting_structure": "a measured one from the Crystallography Open Database"}, "values": {"host_band_gap_eV": 0.88, "stable_charges": [0, -1], "transition_levels": [{"charges": "0/-1", "above_valence_band_eV": 0.01, "below_conduction_band_eV": 0.87, "kind": "shallow acceptor"}], "formation_energy_with_fermi_level_at_valence_band_top_eV": {"0": 0.36, "-1": 0.38}, "formation_energy_with_fermi_level_in_mid_gap_eV": -0.07, "growth_for_these_energies": {"favours_the_defect": "most", "chemical_potentials_from_elements_at_0_K_eV": {"K": -2.25, "Ba": -4.38}, "in_equilibrium_with": ["the phases into which the crystal would decompose, in its place", "elemental Cu", "solid BaCu₃S₃ from Alexandria", "solid Cu₃S₂ (structure by analogy)", "solid KCu₃S₂ (structure by analogy)"]}}, "ground_state": {"method": "r²SCAN", "program": "our DFT code", "energy_above_hull_meV_per_atom": 9, "magnetic_order": "none"}, "notes_on_the_results": {"notes": ["The perfect crystal gains by a distortion that a defect or a carrier set off in another calculation, so it is probably unstable at 0 K, and these numbers are for the undistorted form.", "Aligned by the mean electrostatic potential, HSE06's valence-band top lies 0.63 eV below r²SCAN's, and its conduction-band bottom 0.08 eV above r²SCAN's, whose gap is 0.18 eV with the supercell's settings. Unless it is said below, a deep level stays put while those edges move, so its depth changes by that edge's shift.", "The level (0/−1) is shallow: no deeper state of its hole was found by a search that began in PBEsol, and a hydrogen-like model with a calculated band mass of 0.47 free-electron masses binds it by roughly 0.015 eV.", "At a charge of −1, it has 8 S at 3.19 to 3.41 Å, 8 Cu at 3.63 to 3.82 Å and 2 Ba at 3.84 Å, where Ba had 8 S at 3.19 to 3.35 Å, 8 Cu at 3.61 to 3.80 Å and 2 Ba at 3.93 Å.", "These energies put the crystal 9 meV per atom above its competing phases of other formulas, which is within the functional's error, so it is taken as level with them, which narrows the chemical potentials' range or fixes them.", "With the Fermi level less than 0.51 eV below the conduction-band bottom its energy is below zero, so it would form until it had pushed the Fermi level back."]}, "run_times": {"this_property": ["Our DFT code, r²SCAN single point (16 atoms, 48 k-points): 18 s on 4 vCPUs (AMD EPYC).", "Our DFT code, HSE06 single point with band energies (16 atoms, 81 k-points, bands at 1 k-point): 3.9 min on 16 vCPUs (AMD EPYC).", "Our DFT code, HSE06 single point (16 atoms, 81 k-points): 3.2 min on 16 vCPUs (AMD EPYC).", "Our DFT code, r²SCAN single point with band energies (16 atoms, 81 k-points, bands at 4 k-points): 20 s on 4 vCPUs (AMD EPYC).", "Our DFT code, r²SCAN DFPT permittivity and Born charges with their ground state (16 atoms, 48 k-points): 6.2 min on 16 vCPUs (AMD EPYC).", "Our DFT code, r²SCAN DFPT Γ-point phonons with their ground state (16 atoms, 48 k-points): 50 min on 16 vCPUs (AMD EPYC).", "pydefect, finite-size charge corrections, 7 runs: 2 to 4 s each on 4 vCPUs, summing to 23 s.", "Its runs, timed or not, include those on the perfect crystal, and any on an element, but not those behind its hull of competing phases."]}}